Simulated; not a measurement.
{"formula": "Y3O3S", "space_group": "R-3", "property": "orbital make-up of the electronic states", "method": {"name": "r²SCAN, with Löwdin's projections of the states", "program": "our DFT code", "known_error": "In our tests on 61 crystals, our DFT code and VASP agreed within 0.05 eV on a centre and 1 point on a share nine times in ten, but another choice of orbitals often changes a share by 10 to 60% of itself, and typically moves a centre by 0.1 eV, or by 0.3 for an early metal's d and 0.7 for a metal's p."}, "notes": ["Our DFT code projects the states on free atoms' orbitals, made orthogonal by Löwdin's method, and our own script averages over energy, so counts and shares are approximate.", "A shell's centre is the mean energy of the middle 80% of its filled states, over all its element's atoms, and its marks are the means around their 10% and 90% points. Its count includes its share of the bonds, so a formally empty shell has one too.", "What a shell has below the lowest energy that is counted, as in the 2s bands of N, O and F, is left out, so its count can be short.", "Energies are from the valence-band top, and states are counted down to −12 eV. A shell may have gaps between its marks, so its centre is a mean and needn't be a level. Weight in a distant band can pull a mark far out, and the centre too.", "The shares of the highest filled and the lowest empty state are means over any states that are degenerate with them. Those within 0.3 eV can differ, since a flatter band nearby can outweigh that state.", "The rest of the states lies in shells that aren't named, such as most elements' outer s, or in no orbital, as between the atoms. Most metals' empty p shells aren't projected on, so their neighbours' counts and shares take in part of that weight.", "The d shell of Y is wide enough to take in part of the neighbours' states, so its weight in the filled states can be too high."], "structure": {"cell": {"a": 6.538, "c": 19.648}, "sites": [["Y", "18f", -0.0003, 0.3337, 0.427], ["O", "18f", 0.0009, 0.6695, 0.1228], ["S", "6c", 0, 0, 0.3332]], "relaxed_in": "r²SCAN", "starting_structure": "a calculated one from the Alexandria database"}, "values": {"filled_shells": {"Y 4d": {"electrons_per_atom": 1.3, "centre_eV": -4.85, "lower_mark_eV": -6.2, "upper_mark_eV": -0.8}, "O 2p": {"electrons_per_atom": 4.9, "centre_eV": -5.12, "lower_mark_eV": -6.1, "upper_mark_eV": -3.8}, "S 3p": {"electrons_per_atom": 4.8, "centre_eV": -4.07, "lower_mark_eV": -5.7, "upper_mark_eV": -3.3}}, "shares_within_0.3_eV_of_the_valence_band_top_percent": {"Y 4d": 57, "O 2p": 7, "S 3p": 2, "the rest": 33}, "shares_within_0.3_eV_of_the_conduction_band_bottom_percent": {"Y 4d": 80, "O 2p": 7, "the rest": 12}, "shares_of_the_highest_filled_state_percent": {"Y 4d": 55, "O 2p": 8, "S 3p": 2, "the rest": 34}, "shares_of_the_lowest_empty_state_percent": {"Y 4d": 84, "O 2p": 5, "the rest": 11}}, "ground_state": {"method": "r²SCAN", "program": "our DFT code", "energy_above_hull_meV_per_atom": 28, "magnetic_order": "none"}, "notes_on_the_results": {"notes": ["The remaining notes are on the crystal's structure and ground state.", "At its size, the gap in r²SCAN is typically 20 to 40% too narrow, by our tests, and can be under half the real one."]}, "run_times": {"this_property": ["Our DFT code, r²SCAN single point with density of states (14 atoms, 6×6×6 k-mesh, 10×10×10 k-mesh for the density of states): 21 s on 16 vCPUs (AMD EPYC)."]}}